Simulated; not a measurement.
{"title": "The residual resistivity of NiSi (MnP type) with Rh on sites of Ni, 3.1 for each 100 of all its sites, which is 6% of its Ni sites", "composition, at.%": {"Ni": 46.9, "Si": 50.0, "Rh": 3.1}, "the perfect crystal": "NiSi (MnP type), Pnma (62)", "series": ["The residual resistivity of NiSi (MnP type) with Rh on sites of Ni", "The residual resistivity of NiSi (MnP type) with defects, about 3 for each 100 of all the crystal's sites", "The residual resistivity of silicides with Rh on sites of the other element, about 3 for each 100 of all the crystal's sites"], "method": "The Kubo–Greenwood formula, summed by our own script on the levels and velocities of plane-wave PAW DFT in VASP 6.6.1, in r²SCAN, PBEsol and LDA, all on structures that PBEsol relaxed at 400 eV on 2×2×2 k-points. Each method has one self-consistent run on each cell, on 8 other inequivalent k-points, at 400 eV, with a Gaussian smearing of 0.1 eV and the PBE PAW datasets Si, Ni and Rh. These cells have no spin, since PBEsol, begun with parallel moments, had kept none over 0.15 μB by the end of its relaxation, though its iterations can lose weak ones. A periodic cell conducts perfectly by itself, so each one's conductivity, as a mean over directions, was summed with an added scattering rate η of 0.1 to 0.5 eV (a Lorentzian's half width), and fitted to 1/(ρ + aη) + cη. The result is the cells' mean ρ, and the extrapolation is our own. The atoms are at rest, so it leaves out phonons, as well as grain boundaries, surfaces, spin–orbit coupling and localisation beyond the cell.", "structures found by": "Three supercells of different shapes each had 96 Ni and 96 Si sites. In each, 6 random Ni atoms were replaced by Rh. Each cell was shaken and relaxed on the learned potential PET-MAD, and PBEsol then relaxed its atoms and its cell. The disorder is frozen in, and wasn't annealed. We didn't calculate whether the crystal would hold so much, or would hold it in this form, so a real film may instead have other defects, clusters or a second phase.", "our tests": "We compared about 680 of our results with about 3 defects for each 100 sites, in PBEsol, with the dilute limit by another method and program, which they needn't match exactly. In hosts with ample carriers, about 530 defects with no spin gave a median of 0.99 times that limit, with four fifths between 0.78 and 1.22 times, and all between 0.3 and 2.5. Another 70 weak scatterers, whose limit is under 5 µΩ·cm, gave 0.8 to 2.3 times, and 34 that were run with spin 0.2 to 1.9. In semimetals and other hosts with few carriers, 46 gave 0.1 to 3.3 times. That leaves out the cases that we call unresolved and ten whose guests lay in another place, and no larger amount was compared. The functionals share these errors, so their spread is no bound on them.", "lab check": "This method narrowly passed its lab check on crystals. r²SCAN (or PBEsol, for three with moments) was off by a factor of 1.32 on average, where our limit for passing is 1.35, against the measured residual resistivities of 21 crystals with 2 to 26% of vacancies or solutes. It gave 0.6 to 1.3 times the measured value, but 3.5 times for one nitride whose perfect crystal is unstable. It put in the right order all ten pairs that differ only in amount, and whose measured values differ by over 20%. None had interstitials or exchanged atoms, and none was of NiAl, TiN, Ru, Mo, Rh or Ir.", "doubts": ["Some of these results are doubtful; see the notes after them."], "results": {"r²SCAN": {"the same for the perfect crystal, which should give zero, µΩ·cm": 0.9, "states at the Fermi level, per eV and atom": 0.25, "the perfect crystal's states there": 0.26}, "LDA": {"the same for the perfect crystal, which should give zero, µΩ·cm": 0.9, "states at the Fermi level, per eV and atom": 0.27, "the perfect crystal's states there": 0.27}}, "the methods' range, as % of their mean": 3, "the resistivity over the number of defects for each 100 of all the sites, µΩ·cm": {"r²SCAN": 3.4, "LDA": 3.3}, "each element's rough share of the states at the Fermi level within the atoms' spheres, in r²SCAN, %": {"Ni": 77, "Si": 19, "Rh": 5}, "the first cell": {"vectors, Å": [[-0.001, 6.563, -11.278], [-10.358, -6.559, -5.638], [-10.358, 6.56, 5.636]], "atoms, Å": [["Si", -14.6, 0.82, -5.17], ["Si", -13.88, 2.46, -2.36], ["Si", -11.29, 2.46, -0.46], ["Si", -12.01, 0.82, -3.27], ["Si", -14.59, 0.82, 0.43], ["Si", -13.85, 9.0, -8.05], ["Si", -11.31, 9.02, -6.09], ["Si", -12.01, 7.38, -8.94], ["Si", -14.59, 4.1, -10.83], ["Si", -13.88, 5.74, -8.02], ["Si", -11.32, 5.75, -6.09], ["Si", -12.03, 4.11, -8.91], ["Si", -14.58, 4.1, -5.16], ["Si", -13.86, 5.74, -2.35], ["Si", -11.28, 5.75, -0.45], ["Si", -12.01, 4.1, -3.26], ["Si", -14.59, 4.1, 0.45], ["Si", -3.49, -0.8, -2.39], ["Si", -11.31, 12.3, -6.12], ["Si", -12.0, 4.1, 2.34], ["Si", -14.57, 7.38, -5.17], ["Si", -3.51, 2.46, -7.98], ["Si", -11.3, 9.02, -0.44], ["Si", -12.01, 7.39, -3.26], ["Si", -9.43, -2.46, -5.19], ["Si", -8.73, -0.81, -2.39], ["Si", -6.11, 5.77, -11.69], ["Si", -6.87, -2.46, -3.32], ["Si", -9.48, 0.81, -10.8], ["Si", -8.73, 2.48, -7.93], ["Si", -6.09, 2.47, -6.14], ["Si", -6.83, 0.79, -8.86], ["Si", -9.46, 0.81, -5.19], ["Si", -8.72, 2.46, -2.31], ["Si", -6.12, 2.46, -0.47], ["Si", -6.82, 0.78, -3.25], ["Si", -9.42, 0.81, 0.46], ["Si", -8.72, 9.05, -8.05], ["Si", -6.09, 9.03, -6.08], ["Si", -6.82, 7.38, -8.95], ["Si", -9.46, 4.11, -10.86], ["Si", -8.74, 5.71, -8.06], ["Si", -6.07, 5.74, -6.05], ["Si", -6.81, 4.16, -8.86], ["Si", -9.46, 4.13, -5.2], ["Si", -8.71, 5.74, -2.36], ["Si", -6.11, 5.75, -0.44], ["Si", -6.81, 4.14, -3.22], ["Si", -9.42, 4.11, 0.46], ["Si", -8.71, 5.74, 3.27], ["Si", -16.46, 5.74, -11.76], ["Si", -6.83, 4.09, 2.36], ["Si", -9.46, 7.38, -5.15], ["Si", -8.71, 9.0, -2.39], ["Si", -16.46, 2.46, -6.07], ["Si", -6.83, 7.39, -3.27], ["Si", -9.41, 7.39, 0.46], ["Si", -19.06, 2.46, -2.36], ["Si", -16.47, 2.46, -0.47], ["Si", -17.19, 0.82, -3.27], ["Si", -9.43, 10.64, -5.2], ["Si", -19.11, 5.72, -8.13], ["Si", -16.4, 5.74, -6.03], ["Si", -17.16, 4.11, -8.96], ["Si", -4.23, 0.82, -5.19], ["Si", -3.53, 2.46, -2.36], ["Si", -11.3, -4.1, -6.1], ["Si", -1.65, 0.82, -3.27], ["Si", -4.23, 0.82, 0.45], ["Si", -13.88, 2.46, -13.66], ["Si", -11.31, 2.47, -11.73], ["Si", -12.02, 0.83, -14.56], ["Si", -4.21, 4.1, -10.78], ["Si", -3.51, 5.75, -8.0], ["Si", -11.32, -0.81, -11.72], ["Si", -1.66, 4.1, -8.91], ["Si", -4.22, 4.11, -5.17], ["Si", -13.88, -0.81, -7.99], ["Si", -11.31, -0.82, -6.1], ["Si", -12.02, -2.46, -8.9], ["Si", -14.6, -2.46, -5.18], ["Si", -13.88, -0.82, -2.37], ["Si", -11.31, 5.74, -11.75], ["Si", -12.02, -2.47, -3.28], ["Si", -14.58, 0.82, -10.82], ["Si", -13.89, 2.46, -8.0], ["Si", -11.32, 2.47, -6.09], ["Si", -12.02, 0.83, -8.9], ["Si", -9.42, -5.74, -5.19], ["Si", -8.71, 2.48, -13.67], ["Si", -6.08, 2.42, -11.72], ["Si", -17.17, 7.37, -8.98], ["Si", -9.46, -2.45, -10.78], ["Si", -8.72, -0.82, -7.99], ["Si", -6.11, -0.82, -6.09], ["Si", -17.19, 4.09, -3.26], ["Ni", -15.49, 0.82, -1.77], ["Ni", -12.98, 2.46, -4.56], ["Ni", -10.43, 2.47, -3.87], ["Ni", -12.9, 0.82, -1.07], ["Ni", -15.45, 7.36, -7.42], ["Ni", -12.98, 2.46, 1.04], ["Ni", -10.4, 2.46, 1.73], ["Ni", -12.9, 7.38, -6.71], ["Ni", -15.46, 4.1, -7.4], ["Ni", -12.99, 5.74, -10.23], ["Ni", -10.42, 5.73, -9.54], ["Ni", -12.92, 4.11, -6.7], ["Ni", -15.49, 4.1, -1.76], ["Ni", -12.98, 5.74, -4.55], ["Ni", -10.42, 5.74, -3.86], ["Ni", -12.9, 4.1, -1.06], ["Ni", -12.97, 5.74, 1.05], ["Ni", -10.39, 5.75, 1.75], ["Ni", -12.88, 10.66, -6.71], ["Ni", -5.12, 0.81, -7.39], ["Ni", -12.99, 9.01, -4.56], ["Ni", -10.41, 9.03, -3.88], ["Ni", -12.89, 7.38, -1.05], ["Ni", -10.33, 4.09, -13.05], ["Ni", -7.83, -0.81, -4.59], ["Ni", -5.21, -0.79, -3.91], ["Ni", -7.76, 4.15, -12.38], ["Ni", -10.34, 0.82, -7.39], ["Ni", -5.19, 2.45, -9.49], ["Ni", -7.74, 0.79, -6.7], ["Ni", -10.32, 0.81, -1.75], ["Ni", -5.19, 2.46, -3.88], ["Ni", -7.74, 0.8, -1.05], ["Ni", -10.35, 7.38, -7.4], ["Ni", -7.81, 2.46, 1.04], ["Ni", -5.22, 2.46, 1.74], ["Ni", -10.34, 4.11, -7.39], ["Ni", -7.82, 5.73, -10.23], ["Ni", -5.2, 5.75, -9.51], ["Ni", -7.73, 4.17, -6.7], ["Ni", -10.32, 4.11, -1.75], ["Ni", -7.81, 5.72, -4.54], ["Ni", -5.2, 5.75, -3.86], ["Ni", -7.72, 4.12, -1.04], ["Ni", -10.33, 10.66, -7.41], ["Ni", -7.81, 5.74, 1.07], ["Ni", -15.58, -0.82, -3.88], ["Ni", -7.73, 10.66, -6.72], ["Ni", -10.31, 7.39, -1.75], ["Ni", -7.8, 9.04, -4.56], ["Ni", -15.57, 2.45, -9.52], ["Ni", -7.72, 7.37, -1.05], ["Ni", -10.31, 7.38, 3.88], ["Ni", -18.16, 2.44, -4.54], ["Ni", -15.57, 2.46, -3.87], ["Ni", -18.09, 0.81, -1.07], ["Ni", -10.35, 10.66, -1.76], ["Ni", -18.17, 5.73, -10.28], ["Ni", -15.57, 5.74, -9.56], ["Ni", -5.13, 0.81, -1.75], ["Ni", -2.64, 2.46, -4.57], ["Ni", -10.41, -4.11, -9.51], ["Ni", -2.54, 0.83, -1.07], ["Ni", -5.11, 7.38, -7.41], ["Ni", -12.99, -4.1, -4.59], ["Ni", -10.4, -4.1, -3.9], ["Ni", -12.91, 0.84, -12.34], ["Ni", -5.11, 4.13, -7.38], ["Ni", -2.63, 5.75, -10.22], ["Ni", -10.44, -0.82, -15.21], ["Ni", -2.54, 4.1, -6.7], ["Ni", -5.13, 4.11, -1.74], ["Ni", -12.99, -0.82, -10.2], ["Ni", -10.43, -0.82, -9.5], ["Ni", -12.91, -2.46, -6.7], ["Ni", -15.49, 4.09, -13.05], ["Ni", -12.99, -0.82, -4.57], ["Ni", -10.42, -0.83, -3.89], ["Ni", -12.91, 4.1, -12.36], ["Ni", -15.5, 0.83, -7.38], ["Ni", -12.99, 2.47, -10.21], ["Ni", -10.44, 2.47, -9.5], ["Ni", -12.92, 0.83, -6.69], ["Ni", -10.36, 0.82, -13.04], ["Ni", -7.82, -4.1, -4.61], ["Ni", -15.57, 2.43, 1.71], ["Ni", -10.32, -2.46, -7.39], ["Ni", -7.81, -0.83, -10.14], ["Ni", -15.55, 5.74, -3.86], ["Ni", -7.73, -2.46, -6.69], ["Rh", -5.14, 4.11, -13.05], ["Rh", -7.8, 2.49, -10.17], ["Rh", -7.8, 2.48, -4.57], ["Rh", -7.74, 7.37, -6.71], ["Rh", -18.09, 4.15, -6.7], ["Rh", -7.74, 0.74, -12.38]]}, "notes_on_the_results": {"doubts": ["In r²SCAN the cells differ so much that the value is over 15% unsure.", "In r²SCAN, PBEsol and LDA a higher range of η moves the value by over 20%.", "The perfect crystal should give zero, but gives 0.95 µΩ·cm in PBEsol and 0.94 µΩ·cm in LDA, as the fit can take low transitions between a crystal's own bands for scattering. This value may be too high by about as much."]}, "run_times": ["relaxations with the learned potential PET-MAD, and not DFT, 4 runs (192 atoms): 35 to 897 s each on 4 vCPUs (AMD EPYC).", "PBEsol test for moments, in VASP, 4 runs (192 atoms): 856 to 1,256 s each on 32 vCPUs (AMD EPYC).", "PBEsol relaxation, in VASP, 5 runs (192 atoms): 331 to 3,775 s each on 32 vCPUs (AMD EPYC, Intel Xeon).", "r²SCAN single point with optical matrix elements, in VASP, 6 runs (192 atoms): 1,381 to 2,246 s each on 32 vCPUs (AMD EPYC, Intel Xeon).", "PBEsol single point with optical matrix elements, in VASP, 6 runs (192 atoms): 1,241 to 1,924 s each on 32 vCPUs (AMD EPYC, Intel Xeon).", "LDA single point with optical matrix elements, in VASP, 6 runs (192 atoms): 884 to 2,488 s each on 32 vCPUs (AMD EPYC, Intel Xeon)."]}